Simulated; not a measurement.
{"material": "amorphous Hf₀.₇Al₀.₃O₁.₁₃N₀.₄₈ on monolayer MoTe₂", "family": "amorphous insulators on monolayer channels", "design": {"channel": "MoTe2", "host": "Hf", "guest": "Al", "share": 0.3, "nitrogen": 0.3}, "what": "one periodic stack of amorphous Hf₀.₇Al₀.₃O₁.₁₃N₀.₄₈ and monolayer MoTe₂, with two interfaces", "formula": "Al17Hf40Mo12H8N29O66Te24", "method": "A stack is periodic, with one perfect trigonal prismatic sheet of 12 formula units between the two faces of a film of the insulator. The film was melted and quenched alone by the learned potential PET-MAD, with every mass set to 25 u, and four hydrogens on each face, which extra anions balance (two H₂O in an oxide). Restraints kept it within 21 Å, the anions apart, and each hydrogen on an anion near its face. That potential, with D3's dispersion, laid the sheet on the film and set the stack's height. Then r²SCAN+rVV10 relaxed its atoms for up to about eight steps at Γ, and r²SCAN at one other k-point lined up the sheet and the film's middle by the potentials at their atoms. The insulator's edges are medians over 6 cells of the glass alone, which PET-MAD quenched and r²SCAN relaxed. They are from PBE0 with 1/ε∞ of exact exchange, in one snapshot of PET-MAD's zero-point and 300 K vibrations. The sheet is cut from the 2H crystal, as r²SCAN+rVV10 relaxes that. Its edges are the free sheet's in HSE06, each moved as spin–orbit coupling moves r²SCAN's. The code is our DFT code, but for the crystal, the spin–orbit shifts and the glass's ε∞, which are VASP's.", "check_against_measurements": {"summary": "This method failed its check, against 20 barriers for holes by photoemission on MoS₂ and WS₂ of one or more layers. A change of insulator was 1.31 eV off (root mean square), where 0.5 was allowed and predicting no change gives 1.28. The values were 1.0 eV off, and the worst, one each of TiO₂ and ZnO, 2.5 eV. Three changes of channel on silica were 0.95 eV off, against 0.57. Six conduction edges by internal photoemission were from 0.4 eV too low to 1.4 eV too high. These figures are from before hydrogen was tethered to the anions in the melt. The channel's gap, which the barrier for electrons subtracts, is unchecked, as are the density, the permittivity and the bonds.", "properties": {}}, "caveats": ["The barriers rest on the dipoles of the film's faces, which the potential and the assumed amount of hydrogen set, and the standard errors leave that out. The potential feels no long-range field, and nothing keeps a film unpolarised. So a stack's barriers are for the film's middle, between faces whose own can differ by 2 eV. An insulator that is grown on a sheet may meet it quite differently, and its screening of the sheet's gap isn't included.", "A stack has a gap if r²SCAN gives it over 0.3 eV at its one k-point. The others are averaged in, and the mean is unsound if they are the majority.", "By our own rule, a cell is partly crystallised if its cations' strongest Bragg peak is over half a perfect crystal's. Glassy ones have 0.15 to 0.4 of it, and some lie between.", "The hybrid's gaps of these glasses can miss those of real films by about 2 eV either way. Silica's is 9.9 eV against a measured 8.9 (Afanas'ev and Stesmans, 2000).", "The quick quench leaves defects in some films, such as molecules of water, or silicon with under four anions."], "this_stack": {"electron_barrier_ev": 1.543, "hole_barrier_ev": 1.657, "r2scan_gap_at_one_k_point_ev": 1.523}, "mean_of_all_stacks": {"electron_barrier_ev": 1.468, "hole_barrier_ev": 1.733, "percent_with_a_gap": 100.0}, "partly_crystallised": false, "strongest_bragg_peak_of_the_cations": 0.23, "closest_pair_across_without_hydrogen": {"atoms": "Te–O", "angstrom": 3.11}, "hydrogens_on_no_anion": 0, "oxygens_with_two_or_more_hydrogens": 0, "quench_ps": 14.1, "structure_from_learned_potential": {"lattice_angstrom": [[12.271, 0.0, 0.0], [-6.135, 10.627, 0.0], [0.0, 0.0, 26.024]], "sites_fractional": [["Mo", 0.1795, 0.6711, 0.0849], ["Te", 0.8466, 0.339, 0.0165], ["Te", 0.8463, 0.3388, 0.1552], ["Mo", 0.3468, 0.0055, 0.0848], ["Te", 0.0122, 0.6708, 0.0164], ["Te", 0.0135, 0.6704, 0.1549], ["Mo", 0.1781, 0.1707, 0.0846], ["Te", 0.85, 0.8389, 0.0183], ["Te", 0.8457, 0.8372, 0.1543], ["Mo", 0.3443, 0.5039, 0.0838], ["Te", 0.0117, 0.1716, 0.0161], ["Te", 0.0132, 0.1717, 0.1549], ["Mo", 0.5133, 0.8425, 0.0826], ["Te", 0.1774, 0.5037, 0.0155], ["Te", 0.1809, 0.5051, 0.1542], ["Mo", 0.5129, 0.339, 0.0848], ["Te", 0.1791, 0.0037, 0.0162], ["Te", 0.1813, 0.0061, 0.154], ["Mo", 0.68, 0.6711, 0.0846], ["Te", 0.3454, 0.3368, 0.0154], ["Te", 0.3443, 0.3377, 0.1528], ["Mo", 0.8466, 0.006, 0.0857], ["Te", 0.513, 0.6713, 0.0151], ["Te", 0.5118, 0.6762, 0.1497], ["Mo", 0.6809, 0.1729, 0.0854], ["Te", 0.344, 0.8385, 0.0148], ["Te", 0.3475, 0.8389, 0.1531], ["Mo", 0.8462, 0.505, 0.0856], ["Te", 0.5139, 0.1722, 0.0162], ["Te", 0.5134, 0.173, 0.1542], ["Mo", 0.0148, 0.8376, 0.0862], ["Te", 0.6801, 0.5046, 0.0159], ["Te", 0.6786, 0.5051, 0.1541], ["Mo", 0.0127, 0.3383, 0.0856], ["Te", 0.6828, 0.0084, 0.0152], ["Te", 0.6779, 0.0044, 0.1537], ["O", 0.769, 0.2635, 0.6983], ["O", 0.0709, 0.104, 0.5939], ["Hf", 0.6218, 0.5146, 0.4913], ["O", 0.102, 0.6064, 0.4301], ["N", 0.0435, 0.7355, 0.5127], ["O", 0.7369, 0.4671, 0.6742], ["Hf", 0.0472, 0.1477, 0.3333], ["Al", 0.2814, 0.0639, 0.6268], ["Hf", 0.9401, 0.7332, 0.4499], ["O", 0.6199, 0.5843, 0.4168], ["O", 0.9674, 0.4607, 0.5842], ["O", 0.3458, 0.9177, 0.5465], ["O", 0.5118, 0.4308, 0.6591], ["Hf", 0.1624, 0.6632, 0.6706], ["N", 0.4892, 0.7525, 0.4345], ["O", 0.6796, 0.779, 0.7234], ["O", 0.0561, 0.7719, 0.2983], ["O", 0.4789, 0.5267, 0.7395], ["O", 0.2836, 0.9734, 0.3148], ["Hf", 0.4088, 0.9593, 0.3585], ["O", 0.3947, 0.0265, 0.649], ["N", 0.1662, 0.0024, 0.5016], ["O", 0.4031, 0.3684, 0.3213], ["N", 0.6022, 0.0842, 0.4023], ["Al", 0.6811, 0.7198, 0.8448], ["O", 0.5514, 0.973, 0.6065], ["O", 0.3729, 0.1557, 0.5721], ["O", 0.1163, 0.8305, 0.4144], ["Hf", 0.0113, 0.1425, 0.7775], ["Al", 0.0293, 0.4371, 0.4342], ["Hf", 0.8727, 0.283, 0.6204], ["O", 0.7905, 0.5617, 0.4579], ["N", 0.7266, 0.8356, 0.901], ["Hf", 0.1151, 0.9208, 0.3484], ["Al", 0.7483, 0.7547, 0.5808], ["N", 0.8203, 0.9282, 0.5779], ["O", 0.3524, 0.7861, 0.6638], ["O", 0.8588, 0.2988, 0.4549], ["N", 0.2068, 0.238, 0.7552], ["Hf", 0.951, 0.3567, 0.3059], ["O", 0.0638, 0.3892, 0.4987], ["O", 0.6536, 0.6777, 0.5255], ["Al", 0.6508, 0.2879, 0.3236], ["O", 0.1864, 0.6846, 0.5909], ["O", 0.4906, 0.1654, 0.3302], ["Hf", 0.2189, 0.8745, 0.4872], ["Al", 0.1332, 0.8702, 0.7753], ["N", 0.5805, 0.007, 0.7306], ["Hf", 0.3942, 0.9302, 0.7153], ["N", 0.5266, 0.9242, 0.3167], ["O", 0.4402, 0.5027, 0.4766], ["O", 0.277, 0.3572, 0.66], ["O", 0.9096, 0.6606, 0.372], ["N", 0.1026, 0.3261, 0.3032], ["Al", 0.8831, 0.5631, 0.7088], ["O", 0.9584, 0.0939, 0.848], ["N", 0.8007, 0.4519, 0.7683], ["Hf", 0.1529, 0.3833, 0.7125], ["N", 0.848, 0.6894, 0.7307], ["O", 0.5519, 0.3069, 0.4838], ["Hf", 0.9502, 0.4249, 0.7837], ["Hf", 0.6315, 0.4113, 0.6071], ["N", 0.1947, 0.4528, 0.4116], ["O", 0.6867, 0.3551, 0.3909], ["Hf", 0.7111, 0.0046, 0.5598], ["Hf", 0.9467, 0.6194, 0.571], ["O", 0.1776, 0.5097, 0.6514], ["O", 0.9634, 0.4357, 0.3725], ["O", 0.0341, 0.7723, 0.8218], ["O", 0.6461, 0.2586, 0.6027], ["Hf", 0.5034, 0.0914, 0.5781], ["Al", 0.5497, 0.4789, 0.2881], ["Hf", 0.2512, 0.4096, 0.4814], ["Hf", 0.8603, 0.9888, 0.4224], ["Hf", 0.0603, 0.6318, 0.3499], ["N", 0.1543, 0.0823, 0.2935], ["N", 0.0064, 0.2997, 0.7654], ["O", 0.5882, 0.1019, 0.5089], ["Hf", 0.3357, 0.1794, 0.3323], ["N", 0.54, 0.854, 0.53], ["Hf", 0.5523, 0.9377, 0.4601], ["Hf", 0.6542, 0.6133, 0.7016], ["Hf", 0.1547, 0.1077, 0.4441], ["N", 0.2347, 0.3886, 0.565], ["O", 0.8955, 0.893, 0.6729], ["Al", 0.2062, 0.0877, 0.7388], ["Hf", 0.6716, 0.2415, 0.4493], ["O", 0.9818, 0.6492, 0.6491], ["O", 0.3656, 0.8894, 0.4373], ["Hf", 0.3944, 0.8022, 0.5866], ["Hf", 0.5717, 0.6962, 0.3762], ["O", 0.4202, 0.6439, 0.5897], ["O", 0.8015, 0.8534, 0.8068], ["N", 0.0465, 0.954, 0.7466], ["Al", 0.9274, 0.2266, 0.4948], ["O", 0.6383, 0.6241, 0.3227], ["O", 0.0113, 0.1488, 0.4696], ["O", 0.2817, 0.1519, 0.6788], ["O", 0.7127, 0.8719, 0.3797], ["O", 0.9023, 0.8627, 0.4792], ["Hf", 0.8728, 0.6149, 0.8186], ["Hf", 0.7033, 0.0694, 0.3419], ["Al", 0.858, 0.8525, 0.7422], ["O", 0.4846, 0.5186, 0.2378], ["O", 0.8477, 0.0491, 0.7288], ["Al", 0.4147, 0.6207, 0.7715], ["Hf", 0.6114, 0.878, 0.77], ["N", 0.8541, 0.1908, 0.5564], ["O", 0.2733, 0.0777, 0.3966], ["Hf", 0.0226, 0.8294, 0.6743], ["O", 0.3893, 0.6065, 0.351], ["Al", 0.4119, 0.269, 0.5215], ["O", 0.0211, 0.5393, 0.7219], ["N", 0.1634, 0.8122, 0.7126], ["N", 0.6637, 0.4322, 0.3009], ["Hf", 0.9088, 0.0472, 0.6429], ["N", 0.8831, 0.1181, 0.3652], ["O", 0.7635, 0.0821, 0.6421], ["O", 0.1305, 0.9339, 0.6135], ["O", 0.0274, 0.5344, 0.2852], ["N", 0.4988, 0.4163, 0.5587], ["Hf", 0.4084, 0.4798, 0.6064], ["Hf", 0.7244, 0.5342, 0.368], ["O", 0.5263, 0.2925, 0.7357], ["O", 0.6528, 0.6456, 0.6277], ["N", 0.7577, 0.231, 0.3034], ["Hf", 0.1587, 0.5112, 0.5655], ["O", 0.2579, 0.5194, 0.7592], ["Hf", 0.4805, 0.6768, 0.5058], ["N", 0.2989, 0.012, 0.7694], ["N", 0.0146, 0.255, 0.6501], ["Al", 0.8083, 0.9695, 0.8532], ["Al", 0.7363, 0.106, 0.7076], ["Al", 0.1463, 0.2655, 0.6118], ["O", 0.2537, 0.7423, 0.3552], ["O", 0.7612, 0.5189, 0.5563], ["N", 0.2853, 0.6041, 0.5026], ["O", 0.2897, 0.2613, 0.4829], ["N", 0.0149, 0.9915, 0.387], ["Hf", 0.2639, 0.4182, 0.3443], ["Hf", 0.2926, 0.6551, 0.4153], ["Al", 0.6837, 0.3379, 0.7243], ["O", 0.7315, 0.6142, 0.8535], ["O", 0.5407, 0.693, 0.8171], ["Hf", 0.3924, 0.3321, 0.7188], ["O", 0.7497, 0.0173, 0.4766], ["N", 0.9659, 0.5216, 0.8476], ["O", 0.2052, 0.2412, 0.3776], ["O", 0.6824, 0.9814, 0.8313], ["O", 0.4256, 0.7716, 0.7598], ["Hf", 0.0113, 0.9359, 0.5503], ["O", 0.8987, 0.7612, 0.5868], ["H", 0.158, 0.0529, 0.2572], ["H", 0.4938, 0.8657, 0.2858], ["H", 0.1163, 0.7913, 0.2709], ["H", 0.5209, 0.6084, 0.2371], ["H", 0.6554, 0.8381, 0.9198], ["H", 0.3549, 0.0646, 0.799], ["H", 0.7777, 0.8207, 0.928], ["H", 0.0352, 0.5649, 0.8739]]}, "structure_after_r2scan": {"lattice_angstrom": [[12.271, 0.0, 0.0], [-6.135, 10.627, 0.0], [0.0, 0.0, 26.024]], "sites_fractional": [["Mo", 0.2466, 0.685, 0.0964], ["Te", 0.9113, 0.3522, 0.0288], ["Te", 0.9133, 0.3528, 0.1672], ["Mo", 0.4108, 0.0182, 0.0969], ["Te", 0.0777, 0.6845, 0.0282], ["Te", 0.0804, 0.6879, 0.1649], ["Mo", 0.2455, 0.1836, 0.0964], ["Te", 0.9115, 0.8528, 0.0274], ["Te", 0.9125, 0.8525, 0.1662], ["Mo", 0.4084, 0.5163, 0.0972], ["Te", 0.0776, 0.1856, 0.0283], ["Te", 0.0785, 0.1848, 0.1654], ["Mo", 0.5793, 0.8565, 0.0967], ["Te", 0.2445, 0.5178, 0.0272], ["Te", 0.245, 0.5196, 0.1667], ["Mo", 0.5807, 0.3545, 0.0973], ["Te", 0.246, 0.019, 0.0267], ["Te", 0.2451, 0.0183, 0.1658], ["Mo", 0.748, 0.6852, 0.0967], ["Te", 0.4125, 0.352, 0.0279], ["Te", 0.4109, 0.3497, 0.1655], ["Mo", 0.9093, 0.0177, 0.097], ["Te", 0.5777, 0.6852, 0.0292], ["Te", 0.5795, 0.6874, 0.1639], ["Mo", 0.7462, 0.1851, 0.0985], ["Te", 0.4118, 0.853, 0.0272], ["Te", 0.4112, 0.8521, 0.1661], ["Mo", 0.9104, 0.5184, 0.0978], ["Te", 0.5802, 0.1865, 0.029], ["Te", 0.5777, 0.1858, 0.1668], ["Mo", 0.0792, 0.8545, 0.0961], ["Te", 0.7463, 0.5189, 0.0274], ["Te", 0.7459, 0.5204, 0.1675], ["Mo", 0.0794, 0.3541, 0.0974], ["Te", 0.7454, 0.0213, 0.0278], ["Te", 0.745, 0.0184, 0.1676], ["O", 0.7539, 0.262, 0.6937], ["O", 0.0583, 0.1026, 0.593], ["Hf", 0.6045, 0.5089, 0.4859], ["O", 0.0923, 0.6041, 0.4252], ["N", 0.0264, 0.732, 0.5066], ["O", 0.7206, 0.4674, 0.6715], ["Hf", 0.0203, 0.1337, 0.3322], ["Al", 0.2705, 0.0623, 0.6246], ["Hf", 0.9263, 0.7462, 0.4447], ["O", 0.5759, 0.524, 0.408], ["O", 0.9539, 0.4592, 0.5804], ["O", 0.3327, 0.9169, 0.5429], ["O", 0.4953, 0.4277, 0.6551], ["Hf", 0.1478, 0.6589, 0.6679], ["N", 0.4817, 0.7575, 0.4317], ["O", 0.6675, 0.7744, 0.7204], ["O", 0.0417, 0.7691, 0.2934], ["O", 0.4655, 0.5258, 0.7356], ["O", 0.2659, 0.9686, 0.3122], ["Hf", 0.3905, 0.9509, 0.3548], ["O", 0.3817, 0.0224, 0.6467], ["N", 0.1535, 0.0003, 0.4987], ["O", 0.3849, 0.3554, 0.3241], ["N", 0.5874, 0.0832, 0.399], ["Al", 0.6679, 0.7172, 0.8422], ["O", 0.5385, 0.9746, 0.604], ["O", 0.3605, 0.1547, 0.5698], ["O", 0.1059, 0.8258, 0.4099], ["Hf", 0.9961, 0.1389, 0.7749], ["Al", 0.0182, 0.4345, 0.4279], ["Hf", 0.8576, 0.2821, 0.6159], ["O", 0.7764, 0.5782, 0.4521], ["N", 0.7208, 0.8321, 0.9004], ["Hf", 0.0947, 0.9119, 0.3451], ["Al", 0.7375, 0.7518, 0.5766], ["N", 0.8053, 0.9251, 0.5772], ["O", 0.3374, 0.7832, 0.662], ["O", 0.848, 0.2955, 0.4478], ["N", 0.19, 0.2365, 0.7512], ["Hf", 0.9416, 0.3659, 0.2965], ["O", 0.051, 0.3897, 0.495], ["O", 0.6391, 0.6743, 0.5217], ["Al", 0.6331, 0.2885, 0.3177], ["O", 0.1716, 0.6841, 0.5877], ["O", 0.4758, 0.1603, 0.3256], ["Hf", 0.2037, 0.8712, 0.4838], ["Al", 0.1208, 0.8695, 0.7731], ["N", 0.5676, 0.0051, 0.7286], ["Hf", 0.3807, 0.9277, 0.7133], ["N", 0.5155, 0.9228, 0.3136], ["O", 0.4288, 0.5118, 0.4695], ["O", 0.2612, 0.3541, 0.6565], ["O", 0.9006, 0.6635, 0.3673], ["N", 0.0753, 0.312, 0.3021], ["Al", 0.8703, 0.5585, 0.7053], ["O", 0.9448, 0.093, 0.8457], ["N", 0.787, 0.4483, 0.7647], ["Hf", 0.1379, 0.3804, 0.7097], ["N", 0.8362, 0.6854, 0.7292], ["O", 0.54, 0.307, 0.4803], ["Hf", 0.9338, 0.4196, 0.7815], ["Hf", 0.6195, 0.416, 0.6027], ["N", 0.1776, 0.4464, 0.4074], ["O", 0.6787, 0.3562, 0.3847], ["Hf", 0.6982, 0.0025, 0.5571], ["Hf", 0.9356, 0.62, 0.5665], ["O", 0.1656, 0.5083, 0.6474], ["O", 0.9535, 0.4376, 0.3656], ["O", 0.0192, 0.7726, 0.8193], ["O", 0.6329, 0.2623, 0.5992], ["Hf", 0.4931, 0.0935, 0.5747], ["Al", 0.5198, 0.4761, 0.2891], ["Hf", 0.2378, 0.4085, 0.4776], ["Hf", 0.8384, 0.9688, 0.4239], ["Hf", 0.0512, 0.6342, 0.3477], ["N", 0.1296, 0.072, 0.293], ["N", 0.9921, 0.2957, 0.7619], ["O", 0.5752, 0.1062, 0.5051], ["Hf", 0.317, 0.1681, 0.3297], ["N", 0.5247, 0.8554, 0.528], ["Hf", 0.5344, 0.9384, 0.4584], ["Hf", 0.6416, 0.6081, 0.6983], ["Hf", 0.141, 0.1074, 0.4414], ["N", 0.2216, 0.3881, 0.5612], ["O", 0.8833, 0.8905, 0.6707], ["Al", 0.1925, 0.0865, 0.7362], ["Hf", 0.6597, 0.2414, 0.4439], ["O", 0.9677, 0.6454, 0.6463], ["O", 0.3511, 0.8878, 0.4338], ["Hf", 0.3801, 0.8045, 0.5851], ["Hf", 0.5502, 0.665, 0.3829], ["O", 0.4069, 0.6447, 0.5874], ["O", 0.7866, 0.8519, 0.8039], ["N", 0.0328, 0.9525, 0.7442], ["Al", 0.9157, 0.2271, 0.4907], ["O", 0.6203, 0.6235, 0.3203], ["O", 0.9983, 0.1487, 0.4661], ["O", 0.2699, 0.15, 0.6764], ["O", 0.7233, 0.8008, 0.398], ["O", 0.8908, 0.8683, 0.4833], ["Hf", 0.8599, 0.6152, 0.8138], ["Hf", 0.6865, 0.0758, 0.3358], ["Al", 0.8448, 0.848, 0.7397], ["O", 0.4125, 0.5122, 0.2574], ["O", 0.8307, 0.0464, 0.7254], ["Al", 0.4028, 0.6198, 0.7683], ["Hf", 0.6018, 0.8775, 0.7674], ["N", 0.837, 0.1897, 0.5515], ["O", 0.2618, 0.0766, 0.395], ["Hf", 0.0092, 0.8263, 0.6717], ["O", 0.3721, 0.5972, 0.3533], ["Al", 0.3986, 0.2665, 0.5185], ["O", 0.0067, 0.5332, 0.7191], ["N", 0.1486, 0.8077, 0.7108], ["N", 0.6394, 0.4304, 0.2945], ["Hf", 0.8941, 0.0445, 0.6412], ["N", 0.8397, 0.0685, 0.3579], ["O", 0.7507, 0.082, 0.638], ["O", 0.1201, 0.931, 0.6121], ["O", 0.0267, 0.5454, 0.2801], ["N", 0.4829, 0.4167, 0.5544], ["Hf", 0.3931, 0.4789, 0.6034], ["Hf", 0.7132, 0.5332, 0.3613], ["O", 0.5125, 0.2929, 0.7326], ["O", 0.6452, 0.6406, 0.6241], ["N", 0.7485, 0.2404, 0.2987], ["Hf", 0.1453, 0.511, 0.5615], ["O", 0.2457, 0.5206, 0.7546], ["Hf", 0.4687, 0.6795, 0.5046], ["N", 0.2858, 0.011, 0.767], ["N", 0.9992, 0.2551, 0.6461], ["Al", 0.796, 0.967, 0.8519], ["Al", 0.7212, 0.1048, 0.7034], ["Al", 0.1312, 0.2654, 0.6085], ["O", 0.2471, 0.7445, 0.3511], ["O", 0.7503, 0.5181, 0.5514], ["N", 0.2729, 0.6033, 0.4985], ["O", 0.2801, 0.2639, 0.4794], ["N", 0.0007, 0.9819, 0.3887], ["Hf", 0.2453, 0.4087, 0.3393], ["Hf", 0.283, 0.6526, 0.4113], ["Al", 0.6689, 0.3359, 0.7204], ["O", 0.7195, 0.6122, 0.8497], ["O", 0.5272, 0.6894, 0.8148], ["Hf", 0.378, 0.3304, 0.715], ["O", 0.7314, 0.0108, 0.4735], ["N", 0.957, 0.523, 0.8429], ["O", 0.181, 0.2329, 0.3747], ["O", 0.6678, 0.9756, 0.8305], ["O", 0.4156, 0.7714, 0.7572], ["Hf", 0.0024, 0.9374, 0.5496], ["O", 0.8893, 0.7608, 0.585], ["H", 0.1315, 0.0366, 0.2578], ["H", 0.482, 0.8623, 0.2834], ["H", 0.097, 0.7821, 0.2646], ["H", 0.4469, 0.6018, 0.2552], ["H", 0.6521, 0.8331, 0.9217], ["H", 0.3427, 0.0646, 0.7962], ["H", 0.7755, 0.8159, 0.925], ["H", 0.0221, 0.5688, 0.8708]]}, "definitions": "The barrier for holes is the channel's valence edge less the insulator's, and that for electrons is the insulator's conduction edge less the channel's. By our own rule, the glass's valence edge passes over one filled level for every 20 anions, which in oxides usually puts it 0.2 to 0.7 eV under the highest, and with nitrogen can put it further. Its conduction edge passes over up to as many empty levels that are spread over fewer than ten atoms.", "run_times": ["r²SCAN and HSE06 on the channel in our DFT code, 2 runs (3 to 12 atoms): 17 to 235 s each on 16 vCPUs (AMD EPYC, Intel Xeon).", "melt, quench and vibrations of the glass with PET-MAD, 6 runs (107 atoms): 2,194 to 2,642 s each on 4 vCPUs (AMD EPYC).", "r²SCAN relaxation of the glass in our DFT code, 6 runs (107 atoms): 105 to 337 s each on 16 vCPUs (AMD EPYC, Intel Xeon).", "levels of the glass in our DFT code, once with HSE06 and twice with dielectric-dependent PBE0, 6 runs (107 atoms): 525 to 742 s each on 16 vCPUs (AMD EPYC, Intel Xeon).", "melt and quench of the film with PET-MAD, 16 runs (160 atoms): 1,606 to 3,348 s each on 4 vCPUs (AMD EPYC, Intel Xeon).", "relaxation of the sheet on the film with PET-MAD and D3, 16 runs (196 atoms): 418 to 802 s each on 4 vCPUs (AMD EPYC, Intel Xeon).", "r²SCAN+rVV10 relaxation of the stack in our DFT code, 16 runs (196 atoms): 125 to 817 s each on 16 vCPUs (AMD EPYC, Intel Xeon)."]}